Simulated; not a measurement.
{"material": "amorphous B₆₆N₂₆C₈ at 3.087 g/cm³", "nominal_atomic_percent": {"B": 66.0, "C": 8.0, "N": 26.0}, "how_its_cells_were_made": "Learned potentials (NEPs) cooled 6 melts of about 100 atoms (starting temperature 4000 to 4700 K) at 9 to 160 K/ps, at the stated density. Of several coolings of each, the amorphous one of lowest energy was annealed by the learned potential PET-MAD. The amorphous ones were 6 from NEP89. VASP, in r²SCAN+rVV10 without spin, then relaxed each glass's atoms at 0 K. Springs hindered gas molecules from forming while it was hot. The density is an input. So fast a quench leaves far more dangling bonds than a real film has, and the composition may really crystallise or unmix.", "cell": "Number 5 of 6. One cell's values scatter about the glass's.", "atoms_in_the_cell": {"B": 66, "C": 8, "N": 26}, "structure": {"method": "A learned potential's quench, last relaxed in r²SCAN+rVV10 by our DFT code.", "cubic_cell_side_angstrom": 8.579, "positions_angstrom": {"B": [[6.4, 4.86, 2.33], [0.36, 8.29, 7.26], [4.93, 2.97, 1.58], [1.19, 2.57, 5.85], [3.1, 3.86, 5.12], [0.99, 1.41, 8.44], [7.98, 1.11, 7.65], [0.73, 4.6, 8.34], [7.82, 3.0, 0.9], [5.54, 0.64, 2.73], [1.9, 5.62, 1.66], [0.45, 7.26, 2.99], [0.5, 2.82, 4.14], [0.09, 6.27, 6.77], [0.16, 4.06, 2.11], [1.4, 8.11, 4.97], [6.16, 6.19, 7.99], [7.33, 4.16, 6.52], [5.56, 0.43, 7.86], [1.78, 4.99, 3.64], [2.05, 2.74, 0.19], [1.05, 2.99, 7.45], [7.65, 0.65, 3.89], [5.09, 2.83, 6.54], [3.61, 0.2, 4.33], [5.17, 5.14, 7.29], [8.04, 7.82, 4.82], [8.11, 6.36, 0.91], [6.92, 2.23, 8.34], [7.09, 2.24, 5.36], [2.59, 2.95, 1.9], [2.07, 2.41, 4.5], [5.65, 6.79, 0.95], [2.82, 1.65, 6.0], [5.41, 4.8, 4.91], [0.8, 2.31, 1.5], [1.67, 7.92, 0.91], [4.01, 4.82, 2.86], [7.6, 0.01, 1.42], [6.68, 7.05, 3.09], [5.25, 2.17, 8.13], [5.87, 0.44, 5.25], [8.1, 2.46, 6.63], [3.31, 3.51, 7.73], [4.02, 0.85, 8.37], [2.86, 1.57, 2.88], [2.42, 0.12, 2.34], [4.0, 6.79, 1.42], [4.92, 8.42, 1.14], [7.12, 8.11, 7.59], [2.77, 7.23, 3.21], [4.89, 5.27, 0.47], [3.29, 6.5, 5.49], [1.2, 1.44, 2.96], [5.0, 6.93, 6.57], [3.77, 2.36, 0.51], [8.08, 1.39, 0.74], [2.79, 6.14, 7.88], [2.94, 0.14, 7.21], [7.98, 3.63, 7.89], [6.77, 3.05, 3.21], [7.93, 5.16, 4.29], [3.62, 0.82, 1.44], [5.19, 6.99, 3.83], [1.24, 4.93, 6.07], [4.73, 2.52, 4.15]], "C": [[0.63, 0.14, 3.79], [7.66, 6.6, 7.9], [1.6, 0.03, 8.08], [0.4, 7.57, 5.95], [6.3, 8.16, 0.43], [2.64, 4.39, 2.39], [3.82, 4.93, 7.96], [3.42, 1.68, 4.37]], "N": [[8.31, 5.03, 5.76], [7.89, 6.66, 3.87], [6.9, 0.05, 2.74], [4.85, 6.26, 5.17], [5.08, 4.43, 1.74], [5.01, 8.52, 4.07], [0.2, 7.57, 1.51], [3.56, 3.0, 6.37], [4.06, 6.43, 2.89], [1.38, 5.55, 7.39], [2.36, 5.19, 5.16], [5.84, 8.26, 6.57], [5.49, 2.24, 2.8], [0.56, 5.15, 1.12], [5.82, 4.22, 6.31], [5.66, 2.0, 5.36], [1.61, 6.34, 3.0], [4.32, 4.01, 4.23], [2.77, 7.64, 4.68], [0.45, 4.28, 3.6], [6.75, 6.22, 1.82], [7.32, 3.74, 2.01], [3.44, 7.17, 6.9], [2.62, 6.64, 0.75], [7.7, 2.19, 4.03], [6.56, 4.55, 3.9]]}}, "density": {"method": "It's an input.", "g_per_cm3": 3.09}, "pressure": {"method": "The static pressure at that density, in r²SCAN+rVV10 by our DFT code.", "known_error": "It was within 1.5 GPa of VASP's in 19 films. It depends on the quench, and isn't a prediction of a deposited film's stress.", "caution": "Some of these results are doubtful; see the notes after them.", "gpa": 19.0, "notes_on_the_results": {"caution": ["At this density the quenched network is strongly compressed, so the values below aren't those of a film that is free of stress."]}}, "thermal_conductivity": {"method": "Calculated by the harmonic theory of Allen and Feldman, in r²SCAN+rVV10 without spin, by our plane-wave PAW DFT code. That relaxed the cell's atoms again at its volume, to 0.003 eV/Å, and found its force constants by perturbation theory, at 500 eV and the k-point (¼, ¼, ¼). They were interpolated to 4×4×4 wavevectors, with the long-ranged forces of the Born charges. A mode's diffusivity sums its couplings to the others by the heat flux, and we gave that sum's delta function a Gaussian's standard deviation of 2.6 meV, which is four spacings of the lower half of the modes. The modes have Bose–Einstein statistics, and the structure is frozen at every temperature. Anharmonicity, the long free paths of sound waves, any electrons' heat and a film's interfaces are left out.", "known_error": "It failed its check, and can read far too low. For 17 films of silicon nitride, silicon and carbon at room temperature, it gave a median 0.7 of the measured value, and 0.4 to 1.0 for eight in ten. It told them apart no better than one constant does. Hydrogenated silicon came out at a third of the measured value, and a bulk diamond-like carbon at under a tenth. Three carbon films read 0.8 to 1.5 at room temperature, and 0.4 to 0.9 at 100 K.", "cautions": ["Some of these results are doubtful; see the notes after them."], "at_300_k_w_per_m_k": 2.24, "along_x_y_and_z_at_300_k_w_per_m_k": [2.25, 2.19, 2.26], "by_temperature_w_per_m_k": {"100 K": 0.477, "150 K": 0.953, "200 K": 1.44, "250 K": 1.87, "300 K": 2.24, "400 K": 2.76, "500 K": 3.1, "600 K": 3.32}, "notes_on_the_results": {"cautions": ["In this cell, halving or doubling the Gaussian changes the value at 300 K by 10%.", "In this cell, halving or doubling the Gaussian changes the value at 100 K by 30%."]}}, "dielectric_response": {"method": "Perturbation theory in r²SCAN+rVV10 by our DFT code, on a shifted 2×2×2 mesh, with the ions' part from the harmonic modes at Γ. One soft mode can dominate that part in a cell.", "known_error": "These weren't checked against measurements, and defect levels in a quenched cell's gap can inflate them. In 16 cells the electronic constant was a median 7% above that of a method in VASP, and the static one 11%.", "electronic_dielectric_constant": 10.9, "static_dielectric_constant": 19.3, "mean_born_charges_e": {"B": 1.14, "C": -1.91, "N": -2.3}}, "run_times": ["r²SCAN+rVV10 relaxation, perturbation theory with a field and Allen–Feldman sums in our DFT code (100 atoms): 301 s on 16 vCPUs (AMD EPYC)."]}